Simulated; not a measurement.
{"formula": "Sr2YbReO6", "space_group": "Fm-3m", "property": "surface energy and work function", "of": {"face": "(3 1 1)", "terminations": ["Yb, with O at 0.51 Å beneath it as cut", "O, with SrO2 at 0.14 Å beneath it as cut"]}, "method": {"name": "r²SCAN on a slab", "program": "dft", "known_error": "In our r²SCAN tests on four faces of Fe and Ni, work functions were 0.25 to 1.0 eV too low, and Fe's mean surface energy matched measurement; other magnets' are untested."}, "notes": ["The slab was started in the crystal's magnetic order, and no other was tried at the face.", "Its f electrons can settle in other orbitals than the crystal's, which isn't checked directly. In our tests that moved a metal's surface energy by about 0.1 J/m², and made an oxide's far too high.", "The surface stress is rough: in our test on one face of a metal, it went from 0.8 to 1.9 N/m with the mesh and the thickness.", "The moments are sizes, for each element's outermost atoms, however deep those lie. Each is within a sphere whose radius is about 0.4 of its atom's shortest bond, so a change in that bond at the face changes the value by that alone.", "The cut breaks 25.0 Sr–O (2.90 to 2.91 Å), 5.4 Yb–O (2.17 to 2.18 Å) and 3.6 Re–O (1.93 Å) bonds per nm², for the two new faces together.", "The slab's two sides differ, so its energy and stress are their means, and any pair of numbers is in the order of the terminations.", "The slab is bare and stoichiometric. A learned potential (PET-OMat) chose its cut and starting positions, from which r²SCAN relaxed it, with its middle held. A reconstruction may have been missed, and no other thickness was tried.", "The values leave out spin–orbit coupling.", "The remaining notes are on the crystal's structure and ground state.", "A real form can lie above another if it is made at high pressure or temperature. DFT can also misrank two forms, as r²SCAN puts rutile above anatase, and hcp Co above bcc.", "r²SCAN binds trivalent Yb too weakly, by about 0.6 eV for each Yb atom beyond its usual error, and divalent YbCl₂ by 0.4, in our tests against measurement. It also puts Yb's filled 4f levels too high, which narrows the gap of a compound of divalent Yb or closes it.", "r²SCAN can give a metal moments that are too large, or that the real one lacks, and can choose the wrong order."], "caution": "Some of these results are doubtful; see the notes after them.", "structure": {"cell": {"a": 8.214}, "sites": [["Sr", "8c", 0.25, 0.25, 0.25], ["Yb", "4a", 0, 0, 0], ["Re", "4b", 0.5, 0.5, 0.5], ["O", "24e", 0.2645, 0, 0]], "relaxed_in": "r²SCAN", "starting_structure": "a calculated one from the Materials Project", "slab": {"atoms": 50, "thickness_A": 12.4, "surface_cell": {"a": 5.81, "b": 10.05, "gamma": 73.4}}}, "values": {"mean_surface_energy_J_per_m2": 1.3, "work_function_eV": [1.94, 3.81], "mean_tensile_surface_stress_averaged_over_directions_N_per_m": 0.5, "outer_atoms_move_out_from_slab_middle_A": [{"Yb": -0.09}, {"O": -0.28}], "moment_within_spheres_of_topmost_atoms_μB": [{"Yb": 0.2, "Re": 0.82}, {"Yb": 0.72, "Re": 0.28}], "their_moment_within_spheres_in_the_crystal_μB": [{"Yb": 0.65, "Re": 0.76}, {"Yb": 0.65, "Re": 0.76}]}, "ground_state": {"method": "r²SCAN", "program": "dft", "energy_above_hull_meV_per_atom": 42, "magnetic_order": "ferrimagnetic", "kind_of_order_is_decided_in_this_method": false}, "notes_on_the_results": {"notes": ["Relaxing moves O atoms by up to 1.4 Å, so the values are of a face that has rearranged, and may no longer end as it was cut.", "Relaxed in a learned potential, the crystal itself gains a little by distorting, which may have lowered this surface energy by up to 0.10 J/m².", "The final run, on a finer mesh than the relaxation's, leaves forces of up to 0.11 eV/Å, so the moves are rough.", "Another cut of this face gives 1.15 J/m², as the mean of its two sides.", "Another cut of this face gives 1.18 J/m², as the mean of its two sides.", "The remaining notes are on the crystal's structure and ground state.", "The crystal lies 42 meV per atom above another structure of this formula, one built by analogy with a form of Sr₂CaReO₆, in space group P2_1/c.", "The magnetic order is undecided, since the lowest states are too close to rank with confidence.", "A distortion to a lower symmetry strains the crystal by up to 0.2%, which is averaged out in the structure that is given.", "With an open 4f shell on Yb, the crystal may really have a gap: in our tests r²SCAN left none in NaYbS₂, to which HSE06 gave 2.2 eV.", "The ground state leaves out spin–orbit coupling, which is strong on Re, and can change or remove the moments, and with them the order and any gap."]}, "run_times": {"this_property": ["The learned potential PET-OMat, first guess at the structure, which DFT may not use (10 atoms): 12 s on 4 vCPUs (AMD EPYC).", "The learned potential PET-OMat, screening and relaxations of candidate slabs, 4 runs (at most 96 atoms): from 88 s (1 face) to 7.3 min (7 faces) on 16 vCPUs (AMD EPYC), summing to 16 min.", "r²SCAN relaxation in a fixed cell, 6 runs (spin-polarised, cell with vacuum): from 2.0 min (30 atoms, 49 k-points, 10 steps) to 13 min (50 atoms, 28 k-points, 11 steps) on 16 vCPUs, summing to 48 min.", "r²SCAN single point, 10 runs (spin-polarised): from 67 s (10 atoms, 1,400 k-points) to 5.9 min (60 atoms, 60 k-points, cell with vacuum) on 16 vCPUs, summing to 32 min.", "Together these used 25 vCPU-hours.", "These runs were for 6 cuts of its faces together."]}}